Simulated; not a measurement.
{"formula": "GdTa3O9", "space_group": "Pnma", "property": "electric field gradients and quadrupole couplings", "method": {"name": "r²SCAN", "program": "dft", "known_error": "In our tests on 74 crystals, none a known magnet or with a U, 83 quadrupole couplings lay typically 10% from the measured ones, but small ones can be far off, and in four salts with nearly degenerate d orbitals Fe's Mössbauer splittings were mostly 1.6 to 3 times too large."}, "notes": ["The gradients are for atoms at rest. Vzz is the tensor's principal value of largest size. A coupling is the size of eQVzz/h, for the isotope's tabulated quadrupole moment Q (Stone, IAEA, INDC(NDS)-0833, 2021). A site's number counts its element's sites in the structure's order.", "Spin–orbit coupling is left out, which can move the gradients at and beside Gd and Ta. In our tests it moved some heavy elements' by next to nothing, and Bi's in Bi₂Se₃ by over half.", "The gradient at Gd is less sure than the known error says: in our tests on three metals, Gd's was 0.4 to 1.6 times the measured one.", "The gradients are those of the magnetic state, whose order, uneven filling of the orbitals or slight distortion can give a site a gradient or an asymmetry that the structure's symmetry forbids. Where it makes a site's atoms differ, the largest is given. An NQR line leaves out the hyperfine field of that order, which would split it.", "The remaining notes are on the crystal's structure and ground state.", "In a wide-gap oxide of Ti, V, Nb, Ta, Mo or W, the gap in r²SCAN is typically 0 to 15% below the measured edge of absorption, by our tests.", "r²SCAN can choose the wrong magnetic order, or give one to a crystal that really has none."], "caution": "Some of these results are doubtful; see the notes after them.", "values": {"sites": {"Gd": {"Vzz_1e21_V_per_m2": 18.6, "asymmetry": 0.65, "isotope": "155Gd", "quadrupole_coupling_size_MHz": 572, "highest_NQR_line_MHz": 306}, "Ta1": {"Vzz_1e21_V_per_m2": -25.6, "asymmetry": 0.94, "isotope": "181Ta", "quadrupole_coupling_size_MHz": 1962, "highest_NQR_line_MHz": 381}, "Ta2": {"Vzz_1e21_V_per_m2": -28.5, "asymmetry": 0.82, "isotope": "181Ta", "quadrupole_coupling_size_MHz": 2185, "highest_NQR_line_MHz": 434}, "O1": {"Vzz_1e21_V_per_m2": -2.94, "asymmetry": 0.86, "Vzz_axis": "at 90° to its shortest bond (to Ta)", "isotope": "17O", "quadrupole_coupling_size_MHz": 1.82, "highest_NQR_line_MHz": 0.492}, "O2": {"Vzz_1e21_V_per_m2": 3.45, "asymmetry": 0.92, "Vzz_axis": "along b (towards a neighbouring Ta)", "isotope": "17O", "quadrupole_coupling_size_MHz": 2.13, "highest_NQR_line_MHz": 0.572}, "O3": {"Vzz_1e21_V_per_m2": -2.69, "asymmetry": 0.22, "Vzz_axis": "at 87° to its shortest bond (to Ta)", "isotope": "17O", "quadrupole_coupling_size_MHz": 1.66, "highest_NQR_line_MHz": 0.494}, "O4": {"Vzz_1e21_V_per_m2": -2.88, "asymmetry": 0.74, "Vzz_axis": "at 74° to its shortest bond (to Ta)", "isotope": "17O", "quadrupole_coupling_size_MHz": 1.79, "highest_NQR_line_MHz": 0.493}, "O5": {"Vzz_1e21_V_per_m2": -3.23, "asymmetry": 0.81, "Vzz_axis": "at 69° to its shortest bond (to Ta)", "isotope": "17O", "quadrupole_coupling_size_MHz": 2.0, "highest_NQR_line_MHz": 0.545}, "O6": {"Vzz_1e21_V_per_m2": 3.0, "asymmetry": 0.31, "Vzz_axis": "at 75° to its shortest bond (to Ta)", "isotope": "17O", "quadrupole_coupling_size_MHz": 1.86, "highest_NQR_line_MHz": 0.548}}}, "structure": {"cell": {"a": 6.453, "b": 7.604, "c": 12.496}, "sites": [["Gd", "4c", 0.0561, 0.25, 0.4686], ["Ta", "4a", 0, 0, 0], ["Ta", "8d", 0.204, 0.0024, 0.7133], ["O", "4c", 0.1649, 0.25, 0.6714], ["O", "4c", 0.2997, 0.25, 0.1947], ["O", "4c", 0.4296, 0.25, 0.4735], ["O", "8d", 0.015, 0.0432, 0.8429], ["O", "8d", 0.1047, 0.0333, 0.332], ["O", "8d", 0.207, 0.5298, 0.5376]], "relaxed_in": "r²SCAN", "starting_structure": "a calculated one from the Alexandria database"}, "ground_state": {"method": "r²SCAN", "program": "dft", "energy_above_hull_meV_per_atom": 10, "magnetic_order": "antiferromagnetic", "kind_of_order_is_decided_in_this_method": false}, "notes_on_the_results": {"notes": ["By Löwdin's projections, O2's p orbital along the axis of Vzz holds 1.58 electrons, and the two across it 1.68 each on average; O5's p orbital along the axis of Vzz holds 1.70 electrons, and the two across it 1.62 each on average; O6's p orbital along the axis of Vzz holds 1.62 electrons, and the two across it 1.67 each on average. These counts move charge from anions to cations, so they compare only between sites with like neighbours, and to about 0.03 electron. In our tests an imbalance of under 0.2 electron followed the gradient poorly.", "Where the asymmetry is near 1, Vzz's sign and axis say little.", "The remaining notes are on the crystal's structure and ground state.", "The crystal lies 10 meV per atom above another structure of this formula, one from the Materials Project in space group P2_1/m.", "The magnetic order is undecided, since the lowest states are too close to rank with confidence."]}, "run_times": {"this_property": ["r²SCAN single point with electric field gradients (52 atoms, 72 k-points, spin-polarised): 3.1 min on 16 vCPUs (AMD EPYC).", "r²SCAN single point (52 atoms, 72 k-points, spin-polarised): 3.3 min on 16 vCPUs (AMD EPYC).", "Together these used 1.7 vCPU-hours."]}}